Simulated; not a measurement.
{"formula": "Ca5Pt2Ge", "space_group": "I4/mcm", "property": "plasma frequency and Fermi velocity", "method": {"name": "r²SCAN", "program": "The DFT code and BoltzTraP2 26.3.1", "known_error": "In our tests on 28 metals, its plasma frequencies missed the measured ones by 13% in the median and were mostly too high, most of all in the magnets Fe and FeSn, at 1.7 and 2.6 times the measured."}, "notes": ["BoltzTraP2 interpolated the bands from 330 irreducible k-points. The sums over the Fermi surface are at 300 K, without spin–orbit coupling. The plasma frequency is Drude's, unscreened. All electrons are taken to have one mean free path λ, which isn't calculated. Correlations that make electrons heavier are left out."], "values": {"plasma_frequency_eV": 2.2, "rms_fermi_velocity_1e5_m_per_s": 2.96, "resistivity_times_mean_free_path_1e-16_ohm_m2": 33.8, "lowest_plasma_frequency_eV": 1.9, "highest_plasma_frequency_eV": 2.34, "resistivity_times_mean_free_path_along_best_axis_1e-16_ohm_m2": 30.8, "resistivity_times_mean_free_path_along_worst_axis_1e-16_ohm_m2": 41.9}, "structure": {"cell": {"a": 7.681, "c": 14.179}, "sites": [["Ca", "4c", 0, 0, 0], ["Ca", "16l", 0.1738, 0.6738, 0.1394], ["Pt", "8h", 0.3759, 0.8759, 0], ["Ge", "4a", 0, 0, 0.25]], "relaxed_in": "r²SCAN", "starting_structure": "a calculated one from the Alexandria database"}, "ground_state": {"method": "r²SCAN", "program": "dft", "energy_above_hull_meV_per_atom": 10, "magnetic_order": "none"}, "notes_on_the_results": {"notes": ["The plasma frequency is 2.34 eV in the ab plane and 1.90 along c, with a root mean square of 2.20. On their own k-mesh, these sums have 0.55 states per eV and atom at the Fermi level.", "The resistivity times λ is 30.8 × 10⁻¹⁶ Ω m² in the ab plane and 41.9 along c, with a harmonic mean of 33.8."]}, "run_times": {"this_property": ["r²SCAN single point with band energies, 7 runs (16 atoms, 5×5×5 k-mesh): from 9 s (bands at 27 k-points) to 30 s (bands at 330 k-points) on 16 vCPUs (AMD EPYC), summing to 2.5 min.", "BoltzTraP2, band interpolation and Boltzmann transport, 4 runs (16 atoms, 6 bands): from 2 s (27 irreducible k-points) to 3 s (330 irreducible k-points) on 4 vCPUs (Intel Xeon), summing to 9 s.", "Together these used 40 vCPU-minutes."]}}